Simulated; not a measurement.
{"formula": "ScPdZn", "space_group": "P-62m", "property": "optical response and colour of a metal", "method": {"name": "r²SCAN", "program": "dft", "known_error": "In our tests on 21 metals, its reflectance near 633 nm missed the measured one by 4 percentage points in the median, but by 19 to 28 in copper, TiN and AuAl₂, and in an earlier test by 38 in VN."}, "notes": ["The spectrum is that of independent particles, without local fields or spin–orbit coupling. The free electrons' damping isn't calculated, but taken as 0.1 eV. The transitions between bands are smeared by 0.1 eV, and their lifetimes, which would smooth peaks and dips, are left out.", "A reflectance is a flat surface's at normal incidence, and the colour is that of its mirror reflection in daylight. They and ε are means over polarisations. The film is free-standing and has that mean ε, and the sunlight is AM1.5G. The sphere is far smaller than the wavelength, and a value for a range is a mean over photon energy. The dip is the lowest clear local minimum from 390 to 750 nm, and its place is only rough.", "The lowest plasmon is taken as the first energy at which ε₁ rises through zero with an ε₂ under 2, or under 5 if that zero is sharp. The strongest peak of energy loss can lie far higher. Over 8 eV ε₁ often grazes zero, so the plasmon can be many eV wide, and another zero could have counted. Its energy hasn't been tested against measurement."], "structure": {"cell": {"a": 7.182, "c": 3.451}, "sites": [["Sc", "3f", 0.3978, 0, 0], ["Pd", "1a", 0, 0, 0], ["Pd", "2d", "1/3", "2/3", 0.5], ["Zn", "3g", 0.7316, 0, 0.5]], "relaxed_in": "r²SCAN", "starting_structure": "a calculated one from the Alexandria database"}, "values": {"unscreened_plasma_energy_of_free_electrons_eV": 3.56, "least_unscreened_plasma_energy_over_polarisations_eV": 3.25, "polarisation_of_plasmon_and_onset": "along c", "lowest_plasmon_eV": 11.92, "interband_onset_eV": null, "reflectance_percent": {"450 nm": 49, "550 nm": 57, "633 nm": 62, "650 nm": 62}, "permittivity_at_633_nm": {"ε1": -8.1, "ε2": 18}, "dip_in_reflectance": {"wavelength_nm": 400, "reflectance_percent": 42}, "interband_ε2": {"0.5 eV": 113, "0.75 eV": 61, "1 eV": 35, "1.25 eV": 24, "1.5 eV": 19, "2 eV": 17, "3 eV": 9.4, "5 eV": 8.4}, "plasmonic_quality_−ε1/ε2_at_633_nm": 0.46, "colour_CIELAB": {"L*": 80, "a*": 0, "b*": 9, "C*": 9}, "sunlight_absorbed_by_an_opaque_piece_percent": 37, "daylight_through_a_10_nm_film_percent": 30, "width_of_hyperbolic_range_eV": 0.0, "absorption_of_a_small_sphere_in_water_um2_per_um3": {"400 to 700 nm": 21, "700 to 1350 nm": 5.6}, "mean_interband_ε2_from_800_to_2500_nm": 45}, "ground_state": {"method": "r²SCAN", "program": "dft", "energy_above_hull_meV_per_atom": 30, "magnetic_order": "none"}, "notes_on_the_results": {"notes": ["The free electrons' plasma energy is 3.56 eV (3.3 across c and 4.1 along c). The plasmon is given for light polarised along c, where the crystal conducts best. That polarisation's ε₁ first rises through zero at 3.34 eV, but with an ε₂ of 9.9 that is too damped to count as a plasmon. The lowest zero that is sharp, or has little loss, is the plasmon at 11.92 eV.", "For light polarised along c, the ε₂ of the transitions between bands is already over 1 at 0.3 eV, the lowest energy that is looked at, so no onset is given. A clear window, in which it stays under 1 just above the plasmon, is looked for only where the plasmon lies under 5 eV.", "At 633 nm, depending on the polarisation, it reflects 63% across c and 60% along c, a contrast of 3 points.", "The absorption of a small sphere of it in water has no strong, clear peak between 0.5 and 5 eV, but rises to 62 μm² per μm³ by 5 eV. The sphere's plasmon needs ε₁ near −3.5 and a small ε₂.", "From 3.35 eV to 3.60 eV, ε₁ is negative for one polarisation and positive for another, and that is the widest of several such stretches. But to count as hyperbolic it has to be larger in size than ε₂ in both, and no such range is 0.05 eV wide. Within that stretch it comes nearest at 3.47 eV, where ε is −0.75 + 9.9i across c and 0.81 + 10i along c.", "The remaining notes are on the crystal's structure and ground state.", "The crystal lies 30 meV per atom above another structure of this formula, one from the Materials Project in space group Cmcm."]}, "run_times": {"this_property": ["r²SCAN single point with independent-particle optics (9 atoms, 468 k-points, 139 bands, k·p interpolation between the k-points): 2.1 min on 4 vCPUs (Intel Xeon)."]}}